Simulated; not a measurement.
{"formula": "Ta4Ir5Sb5", "space_group": "I-4", "property": "Seebeck coefficient against doping and temperature", "of": {"carriers": "electrons"}, "method": {"name": "Boltzmann equation at a constant relaxation time, on HSE06's bands with spin–orbit coupling, as our own script fitted them to its levels and r²SCAN's", "program": "The DFT code and BoltzTraP2 26.3.1", "known_error": "In our only tests with gaps over 1 eV in r²SCAN, on three oxides and TiCoSb, whose gaps reach 2.2 eV, it fell short of all 14 measured coefficients, typically by a third."}, "notes": ["BoltzTraP2 interpolated the bands from 294 k-points that symmetry leaves distinct, and misses further points near the edges by about 1 meV.", "In an intermetallic compound of a transition metal, HSE06 can make the gap far too wide.", "Each mass is that of one parabolic band with as many electrons and the same conductivity or Seebeck coefficient.", "The values without an axis are for grains of all orientations side by side.", "While one sign of carrier conducts, the coefficient depends on how the relaxation time changes with energy, and not on its length. The second set of values has scattering in proportion to the density of states, which in doped crystals missed measurements by more, nearly always falling short, and sometimes had the wrong sign.", "The highest power factor is sought among the dopings of 10¹⁷ to 10²¹ per cm³ that give the coefficient the carriers' own sign, and leave the Fermi level within 0.5 eV of the gap.", "Doping only moves the Fermi level in the static crystal's bands, which is crude at 10²¹ per cm³. Phonon drag and polarons are left out, and whether the crystal can be so doped or so heated isn't calculated."], "caution": "Some of these results are doubtful; see the notes after them.", "values": {"net_doping_per_cm3": [1e+18, 1e+19, 1e+20, 1e+21], "seebeck_coefficient_microvolt_per_K": {"300 K": [-509, -313, -140, -30], "600 K": [-606, -408, -218, -61], "900 K": [-656, -459, -264, -89]}, "seebeck_coefficient_with_scattering_by_density_of_states_microvolt_per_K": {"300 K": [-447, -252, -84, -7], "600 K": [-537, -340, -153, -18], "900 K": [-592, -394, -201, -36]}, "seebeck_coefficient_by_axis_microvolt_per_K": {"a": {"300 K": [-510, -315, -142, -17], "600 K": [-603, -405, -214, -47], "900 K": [-649, -452, -256, -79]}, "c": {"300 K": [-507, -312, -138, -42], "600 K": [-608, -411, -222, -72], "900 K": [-663, -466, -272, -98]}}, "conductivity_over_relaxation_time_1e18_per_ohm_m_s": {"300 K": [0.044, 0.44, 4.2, 27], "600 K": [0.038, 0.38, 3.7, 25], "900 K": [0.031, 0.31, 3.0, 21]}, "conductivity_over_relaxation_time_by_axis_1e18_per_ohm_m_s": {"a": {"300 K": [0.033, 0.33, 3.2, 19], "600 K": [0.029, 0.28, 2.7, 17], "900 K": [0.023, 0.23, 2.2, 14]}, "c": {"300 K": [0.067, 0.67, 6.4, 45], "600 K": [0.058, 0.58, 5.6, 41], "900 K": [0.049, 0.49, 4.7, 35]}}, "undoped_seebeck_coefficient_microvolt_per_K": {"900 K": -310}, "undoped_seebeck_coefficient_with_scattering_by_density_of_states_microvolt_per_K": {"900 K": -673}, "undoped_seebeck_coefficient_by_axis_microvolt_per_K": {"a": {"900 K": -326}, "c": {"900 K": -296}}, "undoped_conductivity_over_relaxation_time_1e18_per_ohm_m_s": {"900 K": 0.00097}, "undoped_conductivity_over_relaxation_time_by_axis_1e18_per_ohm_m_s": {"a": {"900 K": 0.00069}, "c": {"900 K": 0.0015}}, "undoped_carriers_of_each_sign_per_cm3": {"900 K": 2.1e+16}, "fermi_level_above_the_conduction_band_bottom_eV": {"300 K": [-0.09, -0.03, 0.06, 0.24], "600 K": [-0.24, -0.12, 0.02, 0.23], "900 K": [-0.41, -0.23, -0.05, 0.2]}, "conductivity_mass_in_electron_masses": {"300 K": [0.64, 0.64, 0.66, 1.0], "600 K": [0.73, 0.74, 0.77, 1.1], "900 K": [0.9, 0.9, 0.94, 1.3]}, "seebeck_mass_in_electron_masses": {"300 K": [1.1, 1.1, 1.2, 1.0], "600 K": [1.2, 1.2, 1.2, 1.0], "900 K": [1.2, 1.2, 1.2, 1.1]}, "highest_power_factor_over_relaxation_time_1e10_W_per_m_K2_s": {"300 K": 8.4, "600 K": 19, "900 K": 26}, "doping_at_that_power_factor_per_cm3": {"300 K": 1e+20, "600 K": 2e+20, "900 K": 3e+20}, "seebeck_coefficient_at_that_power_factor_microvolt_per_K": {"300 K": -122, "600 K": -160, "900 K": -175}, "gap_of_these_bands_eV": 1.53}, "structure": {"cell": {"a": 9.732, "c": 6.221}, "sites": [["Ta", "8g", 0.0974, 0.1983, 0.2538], ["Ir", "2a", 0, 0, 0], ["Ir", "8g", 0.1089, 0.715, 0.4758], ["Sb", "2c", 0, 0.5, 0.25], ["Sb", "8g", 0.089, 0.2185, 0.7572]], "relaxed_in": "r²SCAN", "starting_structure": "a calculated one from the Open Quantum Materials Database"}, "ground_state": {"method": "r²SCAN", "program": "dft", "energy_above_hull_meV_per_atom": 0, "magnetic_order": "none"}, "notes_on_the_results": {"notes": ["The bands are r²SCAN's, corrected by a fit to HSE06's own levels at 36 k-points. Near the edges the fit misses a point that is left out of it by about 4 meV, on average.", "The bands have a gap of 1.53 eV, against a gap of 1.11 eV in r²SCAN with spin–orbit coupling.", "Within 0.3 eV of their bottom, the conduction bands have minima at the zone-boundary point k = (0.5, 0.5, 0) (2 valleys) and at the zone-boundary point k = (1, 0, 0) (one valley, 0.07 eV higher). Here k is in the reciprocal axes of the conventional cell. Valleys with a barrier of under 15 meV between them count as one.", "The undoped values hang on the gap, and the coefficient above all on the assumption that electrons and holes have the same relaxation time. At 900 K they hold only for a perfect crystal, since a real one's defects can outnumber so few carriers. At 900 K the coefficient can be tens of μV/K off, since the sums count no state over 18 kT from the Fermi level. At 300 and 600 K the gap is too wide for the sums to give them.", "The remaining notes are on the crystal's structure and ground state.", "Without spin–orbit coupling, a narrow gap in r²SCAN of a compound of Sb, Te, Hg or Tl can be too wide as well as too narrow."]}, "run_times": {"this_property": ["r²SCAN+SOC single point with band energies, 8 runs (14 atoms, 32 k-points): from 10 s (bands at 6 k-points) to 44 s (bands at 63 k-points) on 16 vCPUs (AMD EPYC), summing to 4.0 min.", "Gaussian-process model of a hybrid's correction to the bands, 3 runs: 3 s each on 4 vCPUs (Intel Xeon), summing to 9 s.", "HSE06+SOC single point with band energies, 5 runs (14 atoms, 3×3×3 k-mesh, bands at 6 k-points, light settings): 84 s to 4.7 min each on 32 vCPUs, summing to 16 min.", "BoltzTraP2, band interpolation and Boltzmann transport (14 atoms, 28 bands, 294 irreducible k-points): 7 s on 4 vCPUs (Intel Xeon).", "BoltzTraP2, band interpolation and search for valleys (14 atoms, 28 bands, 294 irreducible k-points): 3 s on 4 vCPUs (Intel Xeon).", "Together these used 9.4 vCPU-hours."]}}